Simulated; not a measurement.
{"formula": "Mg2ZrTi", "space_group": "P4mm", "property": "Bader charges", "method": {"name": "r²SCAN, with Bader's analysis of the density", "program": "our DFT code", "known_error": "In our tests on over 100 crystals, our DFT code's and VASP's mean charges of an element differed by 0.01 e in the median, and by about 0.3 e at most, in perchlorates, where our DFT code's match a calculation with all the electrons."}, "notes": ["Sites are numbered by element in the order of the structure's list, and are given only where an element's atoms differ by 0.05 e or more.", "A Bader charge is not an oxidation state: in a salt it's usually smaller, and in an alloy it also counts how the atoms share the space.", "Our own script averages the atoms' charges, and gives any maximum of the density on a bond between two like atoms of a non-metal or metalloid to those atoms.", "Electrons between the atoms, as in an electride, count as an atom's unless the density has a maximum there."], "caution": "The crystal's structure or ground state is in some doubt; see the notes after the results.", "structure": {"cell": {"a": 2.989, "c": 9.547}, "sites": [["Mg", "1a", 0, 0, 0], ["Mg", "1b", 0.5, 0.5, 0.2584], ["Zr", "1a", 0, 0, 0.5293], ["Ti", "1b", 0.5, 0.5, 0.7489]], "relaxed_in": "r²SCAN", "starting_structure": "a calculated one from the Alexandria database"}, "values": {"mean_charges_e": {"Mg": 0.45, "Zr": -0.67, "Ti": -0.24}, "charges_of_unlike_sites_e": {"Mg1": 0.4, "Mg2": 0.51}, "mean_basin_volumes_Å3": {"Mg": 16.9, "Zr": 28.7, "Ti": 22.7}}, "ground_state": {"method": "r²SCAN", "program": "our DFT code", "energy_above_hull_meV_per_atom": 36, "magnetic_order": "ferromagnetic", "kind_of_order_is_decided_in_this_method": false}, "notes_on_the_results": {"notes": ["The remaining notes are on the crystal's structure and ground state.", "The magnetic order is undecided, since the lowest states are too close to rank with confidence. DFT often gives a metal weak moments that the real one lacks, so this one's may not be real."]}, "run_times": {"this_property": ["Our DFT code, r²SCAN single point with Bader charges (4 atoms, 2,592 k-points, spin-polarised): 2.4 min on 4 vCPUs (AMD EPYC)."]}}